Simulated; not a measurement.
{"series": "CC(O)CCO*, on the clean faces of conductors", "what_changes": "the face", "about": "These values are gathered from the members' own records, and the series may have further members that aren't given here. A pair of members is compared in the methods that have both. The methods disagree on it if two put it in opposite orders, each by more than any stated margin, and it's otherwise too close to tell if one is within that margin. Signs are counted likewise. A percentage is null where the mean size is within the margin. Agreement between methods doesn't show that they're right.", "quantities": [{"quantity": "the energy of 4 CH4(g) + 2 H2O(g) → CC(O)CCO* + 10 H2(g), in eV", "methods_and_checks": ["Plane-wave PAW DFT. rev-vdW-DF2 made the structures and vibrations, from starts that learned potentials proposed, and r²SCAN+rVV10, optB88-vdW and RPBE are single points on those structures. optB88-vdW is close kin to rev-vdW-DF2, so their agreement shows little, and RPBE has no dispersion, so it binds large fragments too weakly. A star marks what is adsorbed. Each fragment is alone in its cell on a clean face, where a film that grows is crowded and rough. Energies are electronic, with no zero-point energy unless they say so. Against 9 binding energies of H, O and small molecules on Ru, Rh and Ir, derived from measurements, the mean absolute error was 0.33 eV (29% of the mean size) in rev-vdW-DF2, 0.49 (43%) in r²SCAN+rVV10, 0.33 (29%) in optB88-vdW and 0.29 (25%) in RPBE. In rev-vdW-DF2, all of them were too strong. RPBE's error is mostly that of NH₃ and two alkanes, which it binds too weakly or not at all. In rev-vdW-DF2, 7 differences between them of over 0.2 eV (0.61 on average) were 25% off, and 100% had the right sign. So rev-vdW-DF2 missed our pass mark (0.2 eV and 25%, with differences under 50% off and 85% right in sign). Trends between faces are barely tested. No measured case had a halogen, a precursor or a large ligand, or was on Mo or a compound. No measured case had B, Si, P, a bare cluster or a C–C scission, and the error in an energy of formation grows with each atom."], "members": [{"member": "Ir(100)", "rev-vdW-DF2": 5.71, "r²SCAN+rVV10": 6.36, "optB88-vdW": 5.7, "RPBE": 7.17}, {"member": "Mo(321)", "rev-vdW-DF2": 3.29, "r²SCAN+rVV10": 3.8, "optB88-vdW": 3.39, "RPBE": 5.42}], "agreement": {"margin": 0.05, "all methods but RPBE": {"on_each_member's_sign": {"agree": 2, "disagree": 0}, "on_each_pair's_order": {"agree": 1, "disagree": 0}}, "all methods": {"on_each_member's_sign": {"agree": 2, "disagree": 0}, "on_each_pair's_order": {"agree": 1, "disagree": 0}}, "r²SCAN+rVV10 against rev-vdW-DF2": {"on_each_member's_sign": {"agree": 2, "disagree": 0}, "on_each_pair's_order": {"agree": 1, "disagree": 0}, "mean_difference": 0.58, "mean_absolute_difference_as_percent_of_the_mean_size": 12.9, "mean_absolute_difference_in_changes_between_members_as_percent_of_their_mean_size": 5.8}, "optB88-vdW against rev-vdW-DF2": {"on_each_member's_sign": {"agree": 2, "disagree": 0}, "on_each_pair's_order": {"agree": 1, "disagree": 0}, "mean_difference": 0.045, "mean_absolute_difference_as_percent_of_the_mean_size": 1.2, "mean_absolute_difference_in_changes_between_members_as_percent_of_their_mean_size": 4.5}, "RPBE against rev-vdW-DF2": {"on_each_member's_sign": {"agree": 2, "disagree": 0}, "on_each_pair's_order": {"agree": 1, "disagree": 0}, "mean_difference": 1.79, "mean_absolute_difference_as_percent_of_the_mean_size": 39.9, "mean_absolute_difference_in_changes_between_members_as_percent_of_their_mean_size": 27.7}}}]}